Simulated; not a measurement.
{"series": "Responses to fields and strains: Hf0.5Zr0.5O2 with 2n Sb on cation sites and n anion vacancies, in a cell of 32 formula units, stress-free", "what_changes": "the number n", "about": "These values are gathered from the members' own records, and the series may have further members that aren't given here. A pair of members is compared in the methods that have both. The methods disagree on it if two put it in opposite orders, each by more than any stated margin, and it's otherwise too close to tell if one is within that margin. Signs are counted likewise. A percentage is null where the mean size is within the margin. Agreement between methods doesn't show that they're right.", "quantities": [{"quantity": "the polar phase's mean static permittivity", "methods_and_checks": ["DFT, for one domain at 0 K, from structures that the learned potential PET-MAD proposed. Each functional has its own relaxations. Against measurements, the static permittivity of stress-free cells in r²SCAN+rVV10 had errors of −31 to +145% (8 values) in HfO2 and its alloys and −11 to +27% (6 values) in ZrO2 and its alloys."], "members": [{"member": "n = 0 (Hf16Zr16O64)", "r²SCAN+rVV10": 22.9, "r²SCAN": 23.6, "PBEsol": 24.2, "LDA": 22.7, "HSE06": 22.7}, {"member": "n = 1 (Hf15Zr15Sb2O63)", "r²SCAN+rVV10": 24.1, "r²SCAN": 24.9, "PBEsol": 25.4, "LDA": 23.9, "HSE06": 24.0}, {"member": "n = 2 (Hf14Zr14Sb4O62)", "r²SCAN+rVV10": 28.1, "r²SCAN": 32.6, "PBEsol": 28.4, "LDA": 26.1, "HSE06": 32.4}, {"member": "n = 3 (Hf13Zr13Sb6O61)", "r²SCAN+rVV10": 25.1, "r²SCAN": 26.0, "PBEsol": 26.8, "LDA": 25.3, "HSE06": 25.8}], "agreement": {"margin": 0.3, "all methods": {"on_each_member's_sign": {"agree": 4, "disagree": 0}, "on_each_pair's_order": {"agree": 6, "disagree": 0}}, "r²SCAN against r²SCAN+rVV10": {"on_each_member's_sign": {"agree": 4, "disagree": 0}, "on_each_pair's_order": {"agree": 6, "disagree": 0}, "mean_difference": 1.72, "mean_absolute_difference_as_percent_of_the_mean_size": 6.9, "mean_absolute_difference_in_changes_between_members_as_percent_of_their_mean_size": 69.3}, "PBEsol against r²SCAN+rVV10": {"on_each_member's_sign": {"agree": 4, "disagree": 0}, "on_each_pair's_order": {"agree": 6, "disagree": 0}, "mean_difference": 1.15, "mean_absolute_difference_as_percent_of_the_mean_size": 4.6, "mean_absolute_difference_in_changes_between_members_as_percent_of_their_mean_size": 25.3}, "LDA against r²SCAN+rVV10": {"on_each_member's_sign": {"agree": 4, "disagree": 0}, "on_each_pair's_order": {"agree": 6, "disagree": 0}, "mean_difference": -0.55, "mean_absolute_difference_as_percent_of_the_mean_size": 2.6, "mean_absolute_difference_in_changes_between_members_as_percent_of_their_mean_size": 39.8}, "HSE06 against r²SCAN+rVV10": {"on_each_member's_sign": {"agree": 4, "disagree": 0}, "on_each_pair's_order": {"agree": 6, "disagree": 0}, "mean_difference": 1.17, "mean_absolute_difference_as_percent_of_the_mean_size": 5.3, "mean_absolute_difference_in_changes_between_members_as_percent_of_their_mean_size": 86.1}}}, {"quantity": "the polar phase's e33, in C/m²", "methods_and_checks": ["DFT, for one domain at 0 K, from structures that the learned potential PET-MAD proposed. Each functional has its own relaxations. Signs are for an axis along the polarisation, as counted from the fluorite structure. This quantity wasn't checked against measurements in HfO2 or ZrO2."], "members": [{"member": "n = 0 (Hf16Zr16O64)", "r²SCAN+rVV10": -1.52, "r²SCAN": -1.37, "PBEsol": -1.44, "LDA": -1.61, "HSE06": -1.35}, {"member": "n = 1 (Hf15Zr15Sb2O63)", "r²SCAN+rVV10": -1.31, "r²SCAN": -1.16, "PBEsol": -1.27, "LDA": -1.45, "HSE06": -1.12}, {"member": "n = 2 (Hf14Zr14Sb4O62)", "r²SCAN": -3.32, "PBEsol": -1.76, "LDA": -1.6, "HSE06": -3.02}, {"member": "n = 3 (Hf13Zr13Sb6O61)", "r²SCAN": -0.96, "PBEsol": -1.0, "LDA": -1.06, "HSE06": -1.18}]}, {"quantity": "the polar phase's d33 with its plane clamped, in pm/V", "methods_and_checks": ["DFT, for one domain at 0 K, from structures that the learned potential PET-MAD proposed. Each functional has its own relaxations. Signs are for an axis along the polarisation, as counted from the fluorite structure. This quantity wasn't checked against measurements in HfO2 or ZrO2."], "members": [{"member": "n = 0 (Hf16Zr16O64)", "r²SCAN+rVV10": -3.88, "r²SCAN": -3.48, "PBEsol": -3.82, "LDA": -4.16, "HSE06": -3.32}, {"member": "n = 1 (Hf15Zr15Sb2O63)", "r²SCAN+rVV10": -3.63, "r²SCAN": -3.2, "PBEsol": -3.65, "LDA": -4.04, "HSE06": -3.02}, {"member": "n = 2 (Hf14Zr14Sb4O62)", "note": "Its own record lists a doubt. The polar phase's softest strain has a modulus of 50 GPa in r²SCAN+rVV10, 26 GPa in r²SCAN, 47 GPa in PBEsol, 67 GPa in LDA and 34 GPa in HSE06, so the constants d that involve it are uncertain.", "r²SCAN": -18.63, "PBEsol": -6.4, "LDA": -4.92, "HSE06": -12.58}, {"member": "n = 3 (Hf13Zr13Sb6O61)", "note": "Its own record lists a doubt. The polar phase's softest strain has a modulus of 59 GPa in r²SCAN+rVV10, 49 GPa in r²SCAN, 54 GPa in PBEsol, 64 GPa in LDA and 32 GPa in HSE06, so the constants d that involve it are uncertain.", "r²SCAN": -3.67, "PBEsol": -3.65, "LDA": -3.52, "HSE06": -5.81}]}, {"quantity": "the tetragonal phase's mean static permittivity", "methods_and_checks": ["DFT, for one domain at 0 K, from structures that the learned potential PET-MAD proposed. Each functional has its own relaxations. Against measurements, the static permittivity of stress-free cells in r²SCAN+rVV10 had errors of −31 to +145% (8 values) in HfO2 and its alloys and −11 to +27% (6 values) in ZrO2 and its alloys."], "members": [{"member": "n = 0 (Hf16Zr16O64)", "r²SCAN+rVV10": 60.2, "r²SCAN": 77.3, "PBEsol": 63.4, "LDA": 46.2, "HSE06": 62.9}, {"member": "n = 1 (Hf15Zr15Sb2O63)", "note": "In every method the tetragonal cell has distorted with the cell's own period, and only 50 to 53% of the Hf and Zr that could have eight bonds keep them. That can halve its permittivity.", "r²SCAN+rVV10": 36.7, "r²SCAN": 37.7, "PBEsol": 38.6, "LDA": 35.3, "HSE06": 34.2}, {"member": "n = 2 (Hf14Zr14Sb4O62)", "note": "In every method the tetragonal cell has distorted with the cell's own period, and only 33 to 62% of the Hf and Zr that could have eight bonds keep them. That can halve its permittivity.", "r²SCAN+rVV10": 32.2, "r²SCAN": 32.7, "PBEsol": 34.8, "LDA": 40.0, "HSE06": 32.2}, {"member": "n = 3 (Hf13Zr13Sb6O61)", "note": "In every method the tetragonal cell has distorted with the cell's own period, and only 55 to 62% of the Hf and Zr that could have eight bonds keep them. That can halve its permittivity. In r²SCAN+rVV10 the tetragonal cell would deform if it were wholly free, so its permittivity is only that of a held cell. The other methods weren't tested for that.", "LDA": 45.0}]}, {"quantity": "the monoclinic phase's mean static permittivity", "methods_and_checks": ["DFT, for one domain at 0 K, from structures that the learned potential PET-MAD proposed. Each functional has its own relaxations. Against measurements, the static permittivity of stress-free cells in r²SCAN+rVV10 had errors of −31 to +145% (8 values) in HfO2 and its alloys and −11 to +27% (6 values) in ZrO2 and its alloys."], "members": [{"member": "n = 0 (Hf16Zr16O64)", "r²SCAN+rVV10": 18.5, "r²SCAN": 18.8, "PBEsol": 19.4, "LDA": 18.5, "HSE06": 18.1}, {"member": "n = 1 (Hf15Zr15Sb2O63)", "r²SCAN+rVV10": 19.7, "r²SCAN": 19.9, "PBEsol": 20.6, "LDA": 19.6, "HSE06": 19.0}, {"member": "n = 2 (Hf14Zr14Sb4O62)", "r²SCAN+rVV10": 21.3, "r²SCAN": 22.1, "PBEsol": 22.5, "LDA": 20.8, "HSE06": 22.1}, {"member": "n = 3 (Hf13Zr13Sb6O61)", "r²SCAN+rVV10": 21.8, "r²SCAN": 22.4, "PBEsol": 22.7, "LDA": 21.3, "HSE06": 21.6}], "agreement": {"margin": 0.2, "all methods": {"on_each_member's_sign": {"agree": 4, "disagree": 0}, "on_each_pair's_order": {"agree": 5, "disagree": 1}}, "r²SCAN against r²SCAN+rVV10": {"on_each_member's_sign": {"agree": 4, "disagree": 0}, "on_each_pair's_order": {"agree": 6, "disagree": 0}, "mean_difference": 0.475, "mean_absolute_difference_as_percent_of_the_mean_size": 2.3, "mean_absolute_difference_in_changes_between_members_as_percent_of_their_mean_size": 18.3}, "PBEsol against r²SCAN+rVV10": {"on_each_member's_sign": {"agree": 4, "disagree": 0}, "on_each_pair's_order": {"agree": 5, "disagree": 0, "too_close_to_tell": 1}, "mean_difference": 0.975, "mean_absolute_difference_as_percent_of_the_mean_size": 4.8, "mean_absolute_difference_in_changes_between_members_as_percent_of_their_mean_size": 7.8}, "LDA against r²SCAN+rVV10": {"on_each_member's_sign": {"agree": 4, "disagree": 0}, "on_each_pair's_order": {"agree": 6, "disagree": 0}, "mean_difference": -0.275, "mean_absolute_difference_as_percent_of_the_mean_size": 1.4, "mean_absolute_difference_in_changes_between_members_as_percent_of_their_mean_size": 16.5}, "HSE06 against r²SCAN+rVV10": {"on_each_member's_sign": {"agree": 4, "disagree": 0}, "on_each_pair's_order": {"agree": 5, "disagree": 1}, "mean_difference": -0.125, "mean_absolute_difference_as_percent_of_the_mean_size": 2.6, "mean_absolute_difference_in_changes_between_members_as_percent_of_their_mean_size": 40.9}}}]}